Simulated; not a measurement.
{"formula": "Hf2Fe9Al8", "space_group": "R-3m", "property": "magnetic moments under pressure", "method": {"name": "r²SCAN, from cells of slightly less and more volume with the shape and atoms relaxed, at 0 K", "program": "dft", "known_error": "In our tests of r²SCAN on three strongly magnetic metals, the net moment's fall with pressure was within 12% of the measured one in two of them, but three times too small in YFe₂, and in 29 crystals whose d ln m/d ln V was 1 or more, another meta-GGA found no magnetic order in half, and typically differed by a factor of two in the rest."}, "notes": ["The values leave out spin–orbit coupling.", "The remaining notes are on the crystal's structure and ground state.", "r²SCAN can give a metal moments that are too large, or that the real one lacks, and can choose the wrong order."], "values": {"log_moment_slope_with_log_volume": 1.41, "hydrostatic_bulk_modulus_GPa": 124}, "structure": {"cell": {"a": 8.567, "c": 12.446}, "sites": [["Hf", "6c", 0, 0, 0.3689], ["Fe", "9d", 0.5, 0, 0.5], ["Fe", "18h", 0.1639, 0.8361, 0.4964], ["Al", "6c", 0, 0, 0.1253], ["Al", "18f", 0.3205, 0, 0]], "relaxed_in": "r²SCAN", "starting_structure": "a guess, made by putting other elements into another crystal's structure, and relaxing or resizing it with learned potentials"}, "ground_state": {"method": "r²SCAN", "program": "dft", "energy_above_hull_meV_per_atom": 0, "magnetic_order": "antiferromagnetic"}, "notes_on_the_results": {"notes": ["With 2% less and more volume (steps of 0.02 in ln V), and the shape and atoms relaxed, in the same magnetic order, the pressure changes by +2.61 and −2.37 GPa, which is a bulk modulus of 124 GPa. Each 1% of volume changes a by 0.31% and c by 0.38%.", "The integral of the spin density's size, which is 1.21 μB per atom, changes by −2.89% when squeezed and by +2.74% when stretched, so d ln m/d ln V is 1.41."]}, "run_times": {"this_property": ["r²SCAN relaxation in a fixed cell, 5 runs (38 atoms, 200 k-points, spin-polarised): from 53 s (2 steps) to 1.8 min (3 steps) on 16 vCPUs (Intel Xeon), summing to 7.8 min."]}}